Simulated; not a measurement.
{"formula": "SiSe2", "space_group": "Ibam", "property": "point defect", "of": {"defect": "Se vacancy"}, "method": {"name": "r²SCAN+rVV10 supercell at one k-point, searched from several starting structures in PBEsol, corrected for its size, and set against HSE06's band edges, with the energies of the states that are stable or nearly so from a larger supercell of 96 atoms", "program": "VASP 6.6.1, with our DFT code for the band edges and the permittivity, and pydefect 0.10.1 for the correction", "known_error": "Seven anion vacancies' levels were 0.6 eV from measured ones on average; formation energies were 0.5 eV off for Schottky and Frenkel pairs, nearly all in halides, and a like calculation of neutral oxygen vacancies was 0.8 eV off; those tests had no larger supercell."}, "notes": ["Charges from +2 to −2 were calculated, in a supercell of 48 atoms whose images lie 11.7 Å apart. There, at one mean-value k-point, away from Γ, VASP relaxed 13 defect structures with PBEsol, and then, with r²SCAN+rVV10, the best at each charge that the defect held. A relaxation stops, often at its first step in the second functional, once it is predicted to gain under 4 meV more in the first or 8 meV in the second, and that gain is counted. One that runs out of steps may have up to 50 meV left. The size correction (after Kumagai and Oba) uses a static permittivity of 4.3 to 9.2 by axis.", "The remaining notes are on the crystal's structure and ground state.", "A real form can lie above another if it is made at high pressure or temperature. DFT can also misrank two forms, as r²SCAN puts rutile above anatase, and hcp Co above bcc.", "The gap in r²SCAN+rVV10 is typically 20 to 30% too narrow, by our tests."], "caution": "Some of these results are doubtful; see the notes after them.", "values": {"host_band_gap_eV": 2.62, "stable_charges": [0], "transition_levels": [], "formation_energy_with_fermi_level_at_valence_band_top_eV": {"0": 1.37, "-1": 4.01, "-2": 7.22}, "formation_energy_with_fermi_level_in_mid_gap_eV": 1.37, "growth_for_these_energies": {"favours_the_defect": "most", "chemical_potentials_from_elements_at_0_K_eV": {"Se": -0.73}, "in_equilibrium_with": ["elemental Si"]}, "opposite_growth": {"chemical_potentials_from_elements_at_0_K_eV": {"Se": 0.0}, "in_equilibrium_with": ["elemental Se"], "adds_to_formation_energy_eV": 0.73}}, "structure": {"cell": {"a": 5.999, "b": 9.57, "c": 5.849}, "sites": [["Si", "4a", 0, 0, 0.25], ["Se", "8j", 0.2146, 0.1244, 0]], "relaxed_in": "r²SCAN+rVV10", "starting_structure": "a measured one from the Crystallography Open Database"}, "ground_state": {"method": "r²SCAN+rVV10", "program": "our DFT code", "energy_above_hull_meV_per_atom": 15, "magnetic_order": "none"}, "notes_on_the_results": {"notes": ["Aligned by the mean electrostatic potential, HSE06's valence-band top lies 0.34 eV below r²SCAN+rVV10's, and its conduction-band bottom 0.27 eV above r²SCAN+rVV10's, whose gap is 2.01 eV with the supercell's settings. Unless it is said below, a deep level stays put while those edges move, so its depth changes by that edge's shift.", "With r²SCAN+rVV10, VASP also relaxed the states that are stable or nearly so in a larger supercell, of 96 atoms whose images lie 15.1 Å apart, and corrected them likewise. That changed their energies by −0.19 eV at 0 and −0.10 eV at −1. The results include those changes, while the structures and any other state's energy are the first cell's. Counting from the valence-band top, the first cell alone gave (0/−1) at 2.54 eV. A still larger cell might move the formation energy by up to as much again, either way.", "The defect is neutral at every Fermi level, with no level in the gap. No negative state was found to be stable in the gap (though the crossing (0/−1) lies only 0.02 eV inside the conduction band).", "At a charge of 0, its 2 nearest Si (at first 2.28 Å away) move by under 0.05 Å on average.", "At a charge of −2 it or the atoms near it can rearrange, but the best such structure that was found misses being stable by 0.61 eV where it comes nearest: its 2 nearest Si (at first 2.28 Å away) move about 0.45 Å inwards.", "With the Fermi level at the valence-band top, the formation energy is 2.65 eV at a charge of +2. By these runs that charge is never stable, and in a larger cell the defect may not keep it.", "HSE06 often makes so wide a gap too narrow, by a few tenths of an eV or, in the widest, by over 2 eV, so levels may lie further from one edge or both than is given, and one just inside the true gap may be missed. The edges' error also passes into the formation energies of charged states, and of those with a shallow or localised carrier.", "The remaining notes are on the crystal's structure and ground state.", "The crystal lies 15 meV per atom above another structure of this formula, one built by analogy with a form of SiS₂, in space group P2_1/c, whose strongest bonds, judged by their lengths, form layers."]}, "run_times": {"this_property": ["Our DFT code, r²SCAN single point, 2 runs (6 atoms): 4 s (72 k-points) and 8 s (245 k-points) on 4 vCPUs (Intel Xeon 6975P-C).", "Our DFT code, r²SCAN single point with band energies, 3 runs (6 atoms): from 4 s (5×5×5 k-mesh, bands at 4 k-points) to 15 s (72 k-points, bands at 78 k-points) on 4 vCPUs, summing to 25 s.", "Our DFT code, HSE06 single point with band energies (6 atoms, 4×4×4 k-mesh, bands at 2 k-points): 30 s on 16 vCPUs (Intel Xeon).", "Our DFT code, r²SCAN DFPT Γ-point phonons, permittivity and Born charges with their ground state (6 atoms, 5×5×5 k-mesh, further k-points of its own for the field's response): 60 s on 4 vCPUs (Intel Xeon Platinum 8488C).", "pydefect, finite-size charge corrections, 14 runs: 1 to 3 s each on 4 vCPUs, summing to 33 s.", "Its runs, timed or not, include those on the perfect crystal, and any on an element, but not those behind its hull of competing phases."]}}